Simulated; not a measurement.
{"formula": "Y(SeO3)Br", "space_group": "Pnma", "property": "refractive index and optical absorption", "method": {"name": "r²SCAN by independent particles, moved to HSE06's gap, without excitons, local fields, phonons or spin–orbit coupling", "program": "dft", "known_error": "In our tests on 54 crystals with direct gaps over 1.2 eV, it missed the refractive index measured below the gap by 3% on average, while Abbe numbers were about a quarter too high, and absorption near the edge was often only half the measured."}, "notes": ["Coordinates of k are in the reciprocal axes of the conventional cell.", "The remaining notes are on the crystal's structure and ground state.", "The gap in r²SCAN is typically 20 to 30% too narrow, by our tests."], "structure": {"cell": {"a": 7.505, "b": 6.911, "c": 8.987}, "sites": [["Y", "4c", 0.1061, 0.25, 0.0285], ["Se", "4c", 0.2198, 0.25, 0.6329], ["Br", "4c", 0.4486, 0.25, 0.1774], ["O", "4c", 0.2545, 0.25, 0.817], ["O", "8d", 0.1351, 0.5728, 0.0715]], "relaxed_in": "r²SCAN", "starting_structure": "a guess, made by putting other elements into another crystal's structure, and relaxing or resizing it with learned potentials"}, "values": {"refractive_index_at_long_wavelengths": 1.84, "electronic_permittivity": 3.39, "refractive_index_at_589_nm": 1.87, "refractive_index_at_589_nm_by_polarisation": {"along a": 1.83, "along b": 1.86, "along c": 1.93}, "birefringence_at_long_wavelengths": 0.091, "birefringence_at_589_nm": 0.099, "abbe_number": 35, "onset_of_direct_absorption_at_1_per_μm_eV": 5.56, "onset_above_band_gap_eV": 0.05, "onset_of_direct_absorption_at_10_per_μm_eV": 5.61, "direct_absorption_at_589_nm_per_μm": 0, "efficiency_of_an_ideal_solar_cell_0.5_μm_thick_by_direct_absorption_percent": 0.0}, "ground_state": {"method": "r²SCAN", "program": "dft", "energy_above_hull_meV_per_atom": 0, "magnetic_order": "none"}, "notes_on_the_results": {"notes": ["Every transition is moved up by 0.92 eV, which makes the least direct gap 5.56 eV, as in HSE06. The band gap in HSE06 is 5.51 eV, and without phonons nothing is absorbed between the two.", "The transition across r²SCAN's least direct gap, at a point near k = (0.29, 0.28, 0.06), is weak: its Kane energy 2|p|²/m is 0.66 eV, as a mean over polarisations (0.08 along a, 1.9 along b and 0.02 along c). That is summed over the 2 transitions within about 0.03 eV of the lowest. The first transition at that point whose mean Kane energy is 1 eV or more lies 0.90 eV higher. But absorption is strong just above that gap, so the transition across the least direct gap doesn't describe the edge.", "Some polarisation reaches 1 per μm at 5.56 eV, and at 5.69 eV all of them do, a spread of 0.13 eV. By axis, it is first reached at 5.58 eV along a, 5.56 eV along b and 5.69 eV along c.", "Up to 13 eV, the mean ε₂, smoothed by 0.1 eV, has 5 peaks, of which the lowest in energy and the most prominent are 2.1 at 6.0 eV, 4.3 at 8.0 eV, 4.3 at 8.7 eV and 4.3 at 10.8 eV.", "The onsets share the error of HSE06's gap. In our tests on crystals other than halides to which it gave 4 to 6 eV, HSE06 missed 14 measured band gaps by 0.4 eV on average, nearly always too narrow, and 28 edges of absorption by as much, either way."]}, "run_times": {"this_property": ["HSE06 single point with band energies (24 atoms, 3×3×3 k-mesh, bands at 11 k-points): 59 s on 16 vCPUs (Intel Xeon).", "r²SCAN single point with independent-particle optics (24 atoms, 36 k-points, 18-point k-mesh for the optics, 215 bands, k·p interpolation between the k-points): 3.1 min on 4 vCPUs (Intel Xeon).", "r²SCAN single point with independent-particle optics (24 atoms, 36 k-points, 1 k-point for the optics, 74 empty bands): 56 s on 4 vCPUs (Intel Xeon).", "Together these used 32 vCPU-minutes."]}}